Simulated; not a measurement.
{"formula": "TaCuGaAl", "space_group": "Pmmm", "property": "Bader charges", "method": {"name": "r²SCAN, with Bader's analysis of the density", "program": "our DFT code", "known_error": "In our tests on over 100 crystals, our DFT code's and VASP's mean charges of an element differed by 0.01 e in the median, and by about 0.3 e at most, in perchlorates, where our DFT code's match a calculation with all the electrons."}, "notes": ["A Bader charge is not an oxidation state: in a salt it's usually smaller, and in an alloy it also counts how the atoms share the space.", "Our own script averages the atoms' charges, and gives any maximum of the density on a bond between two like atoms of a non-metal or metalloid to those atoms.", "Electrons between the atoms, as in an electride, count as an atom's unless the density has a maximum there.", "The values leave out spin–orbit coupling."], "structure": {"cell": {"a": 3.79, "b": 3.887, "c": 3.958}, "sites": [["Ta", "1a", 0, 0, 0], ["Cu", "1g", 0, 0.5, 0.5], ["Ga", "1f", 0.5, 0.5, 0], ["Al", "1d", 0.5, 0, 0.5]], "relaxed_in": "r²SCAN", "starting_structure": "a calculated one from the Alexandria database"}, "values": {"mean_charges_e": {"Ta": 0.25, "Cu": -0.66, "Ga": -0.58, "Al": 0.99}, "mean_basin_volumes_Å3": {"Ta": 17.6, "Cu": 14.6, "Ga": 16.1, "Al": 10.0}}, "ground_state": {"method": "r²SCAN", "program": "our DFT code", "energy_above_hull_meV_per_atom": 62, "magnetic_order": "none"}, "run_times": {"this_property": ["Our DFT code, r²SCAN single point with Bader charges (4 atoms, 3,456 k-points): 34 s on 4 vCPUs (AMD EPYC)."]}}